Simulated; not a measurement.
{"formula": "Ru2ZnSb", "space_group": "Fm-3m", "property": "Mössbauer parameters", "of": {"nucleus": "99Ru"}, "method": {"name": "r²SCAN", "program": "dft", "known_error": "In our tests its isomer shifts missed 11 measured ones by 0.06 mm/s on average, of a range of 1.9."}, "notes": ["The parameters are for atoms at rest. Velocities are for the γ ray of 89.4 keV.", "The isomer shift is against Ru metal, from the density at the nucleus by a straight line that is fitted to the measured shifts of 11 sites. Four of those are complex ions, which we calculated in salts of our own choice.", "The values leave out spin–orbit coupling."], "values": {"sites": {"Ru": {"isomer_shift_mm_per_s": -0.73, "quadrupole_coupling_mm_per_s": 0}}}, "structure": {"cell": {"a": 6.185}, "sites": [["Ru", "8c", 0.25, 0.25, 0.25], ["Zn", "4a", 0, 0, 0], ["Sb", "4b", 0.5, 0.5, 0.5]], "relaxed_in": "r²SCAN", "starting_structure": "a calculated one from the Alexandria database"}, "ground_state": {"method": "r²SCAN", "program": "dft", "energy_above_hull_meV_per_atom": 50, "magnetic_order": "none"}, "notes_on_the_results": {"notes": ["By Löwdin's projections, Ru's d orbitals hold 7.81 electrons. These counts move charge from anions to cations, so they compare only between sites with like neighbours, and to about 0.03 electron."]}, "run_times": {"this_property": ["r²SCAN single point with electric field gradients, 2 runs (4 atoms): 12 s (19×19×19 k-mesh) and 24 s (26×26×26 k-mesh) on 4 vCPUs (AMD EPYC).", "r²SCAN single point (4 atoms, 15×15×15 k-mesh): 10 s on 4 vCPUs (AMD EPYC).", "Together these used 3.1 vCPU-minutes."]}}